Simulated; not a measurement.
{"formula": "Ba2Au4ZnGe3", "space_group": "P-4m2", "property": "relaxed structure and formation energy", "method": {"name": "r²SCAN", "program": "our DFT code", "known_error": "On alloys and other crystals with few anions or none in our tests, it missed measured formation enthalpies by 0.05 eV per atom and volumes by 1.5% on average. Its competing phases and elements may have used any of our builds. Put on one zero, their energies agreed within 0.13 meV per atom in nine of ten, but about one magnetic run in fifty ended in another state."}, "notes": ["A learned potential took the relaxation's first steps, and DFT finished it. No distortion of lower symmetry was looked for, except any that an order of spins or orbitals brings, so the crystal may be unstable against one.", "The values with spin–orbit coupling rest on a further run, with no atom moved. All the others leave it out. In our tests on six compounds, our DFT code and VASP differed by 0.01 eV per atom on average in the coupling's effect on the formation energy.", "The hull is built from a list of measured and predicted phases of these elements, in the same method. Most of those were relaxed by a learned potential and then loosely by DFT, which in a few left the potential's cell as it was.", "In our tests the cohesive energies of 22 transition metals missed by 0.4 eV per atom on average, and a compound carries its elements' errors in proportion.", "The states at the Fermi level are averaged over about 0.1 eV.", "A label such as Au1 counts that element's sites, in the structure's order.", "The formation energy is relative to bcc Ba, fcc Au, hcp Zn and diamond Ge.", "Our list of phases has no other structure of this formula, so none was compared."], "values": {"formation_energy_eV_per_atom": -0.545, "energy_above_hull_meV_per_atom": 13, "cohesive_energy_eV_per_atom": 3.63, "band_gap_eV": 0.0, "states_at_fermi_level_per_eV_per_atom": 0.39, "unenhanced_sommerfeld_coefficient_mJ_per_K2_per_mol_of_atoms": 0.92, "density_g_per_cm3": 9.88, "volume_Å3_per_atom": 22.61, "magnetic_order": "none", "formation_energy_with_spin_orbit_eV_per_atom": -0.559, "band_gap_with_spin_orbit_eV": 0.0, "states_at_fermi_level_with_spin_orbit_per_eV_per_atom": 0.39, "dimensions_of_bonding": 3, "is_polar": false, "nearest_neighbours_Å": {"Au–Ge": 2.64, "Au–Zn": 2.64, "Ba–Au": 3.5}, "neighbours": {"Ba": "8 Au (4 at 3.50 and 4 at 3.55 Å), 2 Zn at 3.51 Å and 6 Ge (2 at 3.51 and 4 at 3.52 Å) [1 more Ge at 3.96 Å]", "Au1 and Au2": "4 Ge at 2.68 Å, 4 Au at 3.28 Å and 4 Ba at 3.50 Å", "Au3": "2 Zn at 2.64 Å, 3 Ge (2 at 2.64 and 1 at 2.67 Å) and 4 Ba at 3.55 Å", "Zn": "4 Au at 2.64 Å, 4 Ge at 3.28 Å and 4 Ba at 3.51 Å", "Ge1": "4 Au at 2.64 Å, 4 Zn at 3.28 Å and 4 Ba at 3.51 Å", "Ge2": "5 Au (1 at 2.67 and 4 at 2.68 Å) and 4 Ba at 3.52 Å [1 more Ba at 3.96 Å]"}, "lowest_mixture_of_other_formulas": [{"formula": "BaAu3Ge", "space_group": "P4/nmm", "share_of_atoms": 0.335, "formation_energy_eV_per_atom": -0.582, "structure_is_by_analogy": true}, {"formula": "BaAu3Zn2", "space_group": "Cmcm", "share_of_atoms": 0.3, "formation_energy_eV_per_atom": -0.575, "structure_is_from": "OQMD"}, {"formula": "Ba4Au3Ge20", "space_group": "Pm-3n", "share_of_atoms": 0.209, "formation_energy_eV_per_atom": -0.365, "structure_is_from": "the Materials Project"}, {"formula": "Ba2AuGe3", "space_group": "Fmmm", "share_of_atoms": 0.156, "formation_energy_eV_per_atom": -0.731, "structure_is_from": "OQMD"}], "energy_above_that_mixture_meV_per_atom": 13}, "structure": {"cell": {"a": 4.635, "c": 10.523}, "sites": [["Ba", "2g", 0, 0.5, 0.2496], ["Au", "1a", 0, 0, 0], ["Au", "1b", 0.5, 0.5, 0], ["Au", "2g", 0, 0.5, 0.6196], ["Zn", "1c", 0.5, 0.5, 0.5], ["Ge", "1d", 0, 0, 0.5], ["Ge", "2g", 0, 0.5, 0.873]], "relaxed_in": "r²SCAN", "before_relaxation": {"source": "a calculated one from the Alexandria database", "space_group": "P-4m2", "cell": {"a": 4.716, "c": 10.544}, "sites": [["Ba", "2g", 0, 0.5, 0.2494], ["Au", "1a", 0, 0, 0], ["Au", "1b", 0.5, 0.5, 0], ["Au", "2g", 0, 0.5, 0.6211], ["Zn", "1c", 0.5, 0.5, 0.5], ["Ge", "1d", 0, 0, 0.5], ["Ge", "2g", 0, 0.5, 0.8743]]}}, "notes_on_the_results": {"notes": ["No lower state came from starting with parallel or opposed spins."]}, "run_times": {"relaxation_and_ground_state": ["The learned potential PET-MAD, first guess at the structure, which DFT may not use (10 atoms): 15 s on 4 vCPUs (AMD EPYC).", "Our DFT code, r²SCAN single point, 9 runs: from 13 s (10 atoms, 144 k-points, light settings) to 63 s (20 atoms, 72 k-points, spin-polarised, light settings) on 4 vCPUs (AMD EPYC), summing to 4.6 min.", "Our DFT code, r²SCAN single point, 2 runs (20 atoms, 72 k-points, spin-polarised, light settings): 27 s each on 16 vCPUs (AMD EPYC).", "Our DFT code, r²SCAN relaxation (10 atoms, 192 k-points, 5 steps): 16 s on 16 vCPUs (AMD EPYC).", "Our DFT code, r²SCAN single point with band energies (10 atoms, 196 k-points, bands at 121 k-points): 18 s on 16 vCPUs (AMD EPYC).", "Our DFT code, r²SCAN single point with density of states (10 atoms, 147 k-points, 1,176-point k-mesh for the density of states): 17 s on 16 vCPUs (AMD EPYC).", "Our DFT code, r²SCAN+SOC single point with density of states (10 atoms, 147 k-points, 1,176-point k-mesh for the density of states): 34 s on 16 vCPUs (AMD EPYC).", "Together these used 56 vCPU-minutes."]}}